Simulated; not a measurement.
{"formula": "Pd5Al", "space_group": "P-62m", "property": "Bader charges", "method": {"name": "r²SCAN, with Bader's analysis of the density", "program": "our DFT code", "known_error": "In our tests on over 100 crystals, our DFT code's and VASP's mean charges of an element differed by 0.01 e in the median, and by about 0.3 e at most, in perchlorates, where our DFT code's match a calculation with all the electrons."}, "notes": ["Sites are numbered by element in the order of the structure's list, and are given only where an element's atoms differ by 0.05 e or more.", "A Bader charge is not an oxidation state: in a salt it's usually smaller, and in an alloy it also counts how the atoms share the space.", "Our own script averages the atoms' charges, and gives any maximum of the density on a bond between two like atoms of a non-metal or metalloid to those atoms.", "Electrons between the atoms, as in an electride, count as an atom's unless the density has a maximum there."], "caution": "The crystal's structure or ground state is in some doubt; see the notes after the results.", "structure": {"cell": {"a": 4.76, "c": 4.483}, "sites": [["Pd", "2c", "1/3", "2/3", 0], ["Pd", "3g", 0.3287, 0, 0.5], ["Al", "1a", 0, 0, 0]], "relaxed_in": "r²SCAN", "starting_structure": "a calculated one from the Alexandria database"}, "values": {"mean_charges_e": {"Pd": -0.35, "Al": 1.76}, "charges_of_unlike_sites_e": {"Pd1": -0.42, "Pd2": -0.3}, "mean_basin_volumes_Å3": {"Pd": 16.1, "Al": 7.2}}, "ground_state": {"method": "r²SCAN", "program": "our DFT code", "energy_above_hull_meV_per_atom": 41, "magnetic_order": "none"}, "notes_on_the_results": {"notes": ["The remaining notes are on the crystal's structure and ground state.", "The crystal lies 41 meV per atom above another structure of this formula, one from the Materials Project in space group Pnma."]}, "run_times": {"this_property": ["Our DFT code, r²SCAN single point with Bader charges (6 atoms, 11×11×11 k-mesh): 20 s on 4 vCPUs (Intel Xeon)."]}}